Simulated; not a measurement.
{"formula": "Ba6SnNb4O18", "space_group": "R-3m", "property": "quasiparticle band gap", "method": {"name": "G₀W₀ from r²SCAN, without phonons or spin–orbit coupling, but for the values that name the coupling", "program": "dft", "known_error": "In our tests on 47 oxides of early transition metals, G₀W₀ from r²SCAN was nearly always too wide: by 0.3 eV on average against ten band gaps, and by 1.2 against 37 edges of absorption. With Ti, V or Cr that is probably partly because our basis is incomplete."}, "notes": ["For the gap with spin–orbit coupling, each band edge is moved as the coupling moves it in r²SCAN.", "Excitons absorb light below this gap: by some tens of meV in a covalent semiconductor, by up to several tenths of an eV in an oxide, and by 1 to 4 eV where molecular ions or separate groups, such as NO₂⁻ or VO₄³⁻, hold them.", "The DFT code gives the quasiparticle levels, and our own scripts extrapolate them in plane waves and k-points and interpolate them onto a denser mesh of k-points.", "Coordinates of k are in the reciprocal axes of the conventional cell."], "caution": "Some of these results are doubtful; see the notes after them.", "structure": {"cell": {"a": 5.816, "c": 42.607}, "sites": [["Ba", "6c", 0, 0, 0.086], ["Ba", "6c", 0, 0, 0.1864], ["Ba", "6c", 0, 0, 0.3614], ["Sn", "3a", 0, 0, 0], ["Nb", "6c", 0, 0, 0.2762], ["Nb", "6c", 0, 0, 0.4492], ["O", "18h", 0.1635, 0.8365, 0.6944], ["O", "18h", 0.1636, 0.8364, 0.2521], ["O", "18h", 0.1634, 0.8366, 0.5313]], "relaxed_in": "r²SCAN", "starting_structure": "a calculated one from the Materials Cloud three-dimensional crystals database, as copied in the data set Massive Atomic Diversity"}, "values": {"band_gap_eV": 5.19, "gap_type": "direct, or nearly so", "valence_top_at": "Γ", "conduction_bottom_at": "Γ", "least_direct_gap_eV": 5.19, "numerical_error_eV": 0.07, "quasiparticle_weight_at_valence_top": 0.76, "quasiparticle_weight_at_conduction_bottom": 0.79, "gap_between_the_same_states_in_r²SCAN_eV": 3.77, "gap_between_the_same_states_with_bare_exchange_eV": 14.1, "band_gap_with_spin_orbit_eV": 5.17, "least_direct_gap_with_spin_orbit_eV": 5.17}, "ground_state": {"method": "r²SCAN", "program": "dft", "energy_above_hull_meV_per_atom": 0, "band_gap_eV": 3.77, "band_gap_with_spin_orbit_eV": 3.75, "magnetic_order": "none"}, "notes_on_the_results": {"notes": ["Other k-points, in another valley or along a flat band, lie so near an edge in energy that whether the gap is direct is too close to tell. Taken at face value, the valence band is 0.02 eV lower at a point near k = (0.08, 0.08, 1.5) than at Γ.", "On 16 k-points, with the screening and the empty bands cut off at 100 eV, G₀W₀'s gap is an unconverged 4.95 eV. Extrapolating the mesh, from 4 and 16 points, changes that by +0.01 eV. Extrapolating the basis, by runs with harder PAW files and cutoffs of up to 260 eV on a coarser mesh, and by a remainder that is fitted to higher cutoffs in small cells, changes it by +0.23 eV. The numerical error is about ±0.07 eV, mostly from the basis.", "Spin–orbit coupling changes r²SCAN's gap by under 0.02 eV."]}, "run_times": {"this_property": ["G₀W₀@r²SCAN quasiparticle energies with their ground state, 2 runs (29 atoms, 4 k-points): 39 s (1,062 bands, 100 eV screening cutoff) and 77 s (1,138 bands, 105 eV screening cutoff) on 4 vCPUs (AMD EPYC).", "G₀W₀@r²SCAN quasiparticle energies with their ground state, 2 runs (29 atoms): 35 s (16 k-points, 1,062 bands, 100 eV screening cutoff) and 67 s (4 k-points, 2,124 bands, 165 eV screening cutoff) on 16 vCPUs (AMD EPYC).", "G₀W₀@r²SCAN quasiparticle energies with their ground state (29 atoms, 4 k-points, 4,082 bands, 260 eV screening cutoff): 50 s on 60 vCPUs (AMD EPYC).", "r²SCAN+SOC single point with band energies (29 atoms, 32 k-points, with a search for the band edges over many further k-points): 28 s on 16 vCPUs (AMD EPYC).", "Together these used 92 vCPU-minutes."]}}